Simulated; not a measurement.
{"formula": "Ba2Au5Sb3", "space_group": "Ibam", "property": "Bader charges", "method": {"name": "r²SCAN+rVV10, with Bader's analysis of the density", "program": "our DFT code", "known_error": "In our tests on over 100 crystals, our DFT code's and VASP's mean charges of an element differed by 0.01 e in the median, and by about 0.3 e at most, in perchlorates, where our DFT code's match a calculation with all the electrons."}, "notes": ["Sites are numbered by element in the order of the structure's list, and are given only where an element's atoms differ by 0.05 e or more.", "A Bader charge is not an oxidation state: in a salt it's usually smaller, and in an alloy it also counts how the atoms share the space.", "Our own script averages the atoms' charges, and gives any maximum of the density on a bond between two like atoms of a non-metal or metalloid to those atoms.", "Electrons between the atoms, as in an electride, count as an atom's unless the density has a maximum there.", "The values leave out spin–orbit coupling."], "structure": {"cell": {"a": 11.024, "b": 13.402, "c": 6.919}, "sites": [["Ba", "8j", 0.2399, 0.1276, 0], ["Au", "4a", 0, 0, 0.25], ["Au", "8g", 0, 0.2587, 0.25], ["Au", "8j", 0.1364, 0.3824, 0], ["Sb", "4b", 0.5, 0, 0.25], ["Sb", "8j", 0.1219, 0.8687, 0]], "relaxed_in": "r²SCAN+rVV10", "starting_structure": "a calculated one from the Alexandria database"}, "values": {"mean_charges_e": {"Ba": 1.35, "Au": -0.62, "Sb": 0.13}, "charges_of_unlike_sites_e": {"Au1": -0.65, "Au2": -0.52, "Au3": -0.7, "Sb1": 0.18, "Sb2": 0.1}, "mean_basin_volumes_Å3": {"Ba": 26.4, "Au": 25.4, "Sb": 25.3}}, "ground_state": {"method": "r²SCAN+rVV10", "program": "our DFT code", "energy_above_hull_meV_per_atom": 30, "magnetic_order": "none"}, "run_times": {"this_property": ["Our DFT code, r²SCAN+rVV10 single point with Bader charges (20 atoms, 192 k-points): 45 s on 16 vCPUs (AMD EPYC)."]}}